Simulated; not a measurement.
{"formula": "HfTe5", "space_group": "Cm", "property": "band gap under pressure", "method": {"name": "r²SCAN+rVV10, from cells of slightly less and more volume with the shape and atoms relaxed, at 0 K", "program": "dft", "known_error": "In our tests of r²SCAN on nine mostly stiff crystals without moments, the gap's dE/d ln V was on average 1.0 eV from the measured one and its dE/dP 7 meV per GPa, though a soft crystal's error per GPa can be many times that."}, "notes": ["Its molecules, chains or layers are only weakly bound to one another, so the modulus, and any slope per GPa, is rough.", "The remaining notes are on the crystal's structure and ground state.", "With spin–orbit coupling a gap in r²SCAN+rVV10 is usually too narrow, so it needn't be nearer the real one than the gap without."], "caution": "Some of these results are doubtful; see the notes after them.", "structure": {"cell": {"a": 13.874, "b": 3.976, "c": 8.917, "beta": 127.69}, "sites": [["Hf", "2a", 0, 0, 0], ["Te", "2a", 0.0571, 0, 0.7318], ["Te", "2a", 0.3647, 0, 0.6854], ["Te", "2a", 0.5145, 0, 0.259], ["Te", "2a", 0.695, 0, 0.1925], ["Te", "2a", 0.7539, 0, 0.9136]], "relaxed_in": "r²SCAN+rVV10", "starting_structure": "a calculated one from the Alexandria database"}, "values": {"gap_slope_with_pressure_meV_per_GPa": -115, "gap_slope_with_log_volume_eV": 2.3, "least_direct_gap_slope_with_log_volume_eV": -0.05, "hydrostatic_bulk_modulus_GPa": 20.0}, "ground_state": {"method": "r²SCAN+rVV10", "program": "dft", "energy_above_hull_meV_per_atom": 40, "band_gap_eV": 0.36, "band_gap_with_spin_orbit_eV": 0.13, "magnetic_order": "none"}, "notes_on_the_results": {"notes": ["With 1% less and more volume (steps of 0.01 in ln V), and the shape and atoms relaxed, the pressure changes by +0.21 and −0.19 GPa, which is a bulk modulus of 20.0 GPa. Each 1% of volume changes a by 0.28%, b by 0.10% and c by 0.58%, and the angles too.", "The r²SCAN+rVV10 gap changes by −24 meV when squeezed and by +22 meV when stretched, so dE/d ln V is 2.30 eV and dE/dP is −115.2 meV per GPa.", "The least direct gap changes by 0 meV when squeezed and by −1 meV when stretched, so its dE/d ln V is −0.05 eV and its dE/dP is 2.4 meV per GPa.", "A slope of under 1 eV in the volume is within the method's error, so even its sign is unsure.", "Spin–orbit coupling more than halves the gap in r²SCAN+rVV10, so these values, which leave it out, may be far off.", "The remaining notes are on the crystal's structure and ground state.", "The crystal lies 40 meV per atom above another structure of this formula, a measured one (COD 1527386) in space group Cmcm.", "In r²SCAN+rVV10, a gap as narrow as this crystal's is often half the real one, or less."]}, "run_times": {"this_property": ["r²SCAN+rVV10 relaxation in a fixed cell, 7 runs (6 atoms, 225 k-points): from 10 s (1 step) to 46 s (6 steps) on 16 vCPUs (AMD EPYC), summing to 2.9 min.", "r²SCAN+rVV10 single point with band energies, 3 runs (6 atoms, 135 k-points): from 24 s (bands at 66 k-points) to 27 s (bands at 63 k-points) on 4 vCPUs (AMD EPYC), summing to 77 s.", "Together these used 51 vCPU-minutes."]}}